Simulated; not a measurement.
{"film": "ZrAl3", "face": "D0₂₃-ZrAl₃(110)", "precursor": "ZrCp2Cl2", "co_reactants": ["Al(CH3CH(CH2)CH3)3"], "abbreviations": {"CH3CH(CH2)CH3": "isobutyl, C4H9", "CpH": "cyclopentadiene, C5H6", "Cp": "cyclopentadienyl, C5H5"}, "about": "A calculated cycle of thermal atomic layer deposition (ALD), in growth on one face of the film itself, so it says nothing of nucleation on another material. Its values are calculated, and use a measurement only where they say so. The precursor and the process may never have been tried, and volatility wasn't calculated. * marks an adsorbed species, (g) a gas and (s) a solid. Formulas show which atoms are joined, and no multiple bonds.", "caveat": "In rev-vdW-DF2's tests of this slab with Cl, CO and an adatom, a finer k-mesh than the energies' moved an energy of adsorption by up to 0.03 eV (1.9%), a wider cell (where the site was the same) by 0.01 eV (0.7%), and more held layers by 0.05 eV (3.6%), where the percentages are of those energies' mean size. The film is taken to be this form of the crystal, though it may grow in another, or be amorphous.", "series": ["Thermal ALD on D0₂₃-ZrAl₃(110) with Al(CH3CH(CH2)CH3)3, in which the metal's precursor changes", "Thermal ALD on D0₂₃-ZrAl₃(110) from ZrCp2Cl2, in which the co-reactant changes", "Thermal ALD from ZrCp2Cl2 and Al(CH3CH(CH2)CH3)3, in which the film or its face changes"], "conditions": "ZrCp2Cl2 at 10 Pa for 2 s, then Al(CH3CH(CH2)CH3)3 at 100 Pa for 10 s, each followed by 5 s in vacuum.", "method": {"slab": "The slab was cut from the crystal at rev-vdW-DF2's lattice (a = 4.007, c = 17.296 Å), and is 8.6 Å thick, with its lowest 57% of atoms held and Al outermost. In rev-vdW-DF2 it had the lowest surface energy of 26 endings of 5 low-index faces that aren't polar, each in its smallest cell, at chemical potentials midway between those of the film's equilibria with its two neighbouring solids.", "dft": "Plane-wave PAW DFT in our DFT code. Each adsorbed fragment and each step was calculated alone on a slab about 11 to 14 Å wide. Learned potentials proposed poses and paths, and rev-vdW-DF2 gave the structures and the adsorbates' harmonic vibrations. r²SCAN+rVV10, optB88-vdW and RPBE are single points on those. optB88-vdW is close kin to rev-vdW-DF2, so their agreement shows little. RPBE has no dispersion, and can leave a molecule unbound on those structures, which acts as a false barrier to its landing, so its kinetics means little for bulky precursors.", "network": "The steps were listed by rule: the loss of each ligand, the scissions of small fragments, chosen transfers of H and of ligands, and the ways to volatile products. A step outside that list may be faster. A metal complex or silane that any of our cycles doses is taken only in the pose in which it lands, even where a step makes it on the face. Some have a form that is lower by 0.2 to about 2 eV, so such a step can be far too slow. A larger ligand breaks down only by the one or two routes that a rough search with the learned potential PET-MAD found easiest, and takes H in one order. That choice matters: for one Ru precursor, adding other cycles' carbon fragments cut the growth 7 to 600 times, and the precursor's own deposition thousands of times. The co-reactant by itself runs on all this cycle's steps, which depend on the precursor's ligands, so its own deposit, and whether growth counts as self-limited, can differ greatly between cycles on one face.", "rates": "Harmonic transition-state theory, on the adsorbates' own modes less a saddle's lowest, with those under 50 cm⁻¹ raised to that, and ideal gases with their full entropy. There's no tunnelling, and equivalent paths count once. Diffusion and a molecule's landing in its adsorbed state are assumed to have no barrier. An atom joins or leaves a solid, with no barrier, as a bare adatom. On a flat face a lone one usually lies well above the solid, so the last ligand may leave more easily at a real step or island. A metal atom can also do so with one of the face's O, as at a kink, and in a further run with one halogen. Either can give etching, which may or may not be real. Where DFT's layers of a compound film's own elements, or of Al or Zn, gather into islands, atoms also pass straight between those and the solids, which can speed etching as well as growth, though a step's values are a lone adatom's. Other atoms first have to leave theirs.", "simulation": "Our own mean-field rate equations, with 15 sites a nm² and nothing fitted to measurements, ran from the clean face for up to 100 cycles. Residues can go on building up for thousands, so even a growth that isn't marked as still changing may later fall, or stop. By-products never return, one with a metal, Si or B but no C or H leaves no faster than its vapour pressure in that functional allows (where it isn't also a reactant, and the calculated solids and 100 Pa of O2 can make it up; RPBE's is often many powers of ten above the others', and can give false etching), and the face keeps its structure. In a cycle, residues stay on top and block the face, and a solid that their chemical potentials favour is only noted. The precursor was also run by itself, on the steps that all its cycles on this face share, and once more with its metal's carbides, nitrides, oxides and phosphides free to grow and one atomic layer of the film within reach. Any carbon of its own can also become graphite, with no barrier, in a third such run, and in no other. In those three its own O, and its N except on a nitride, are crowded as its other fragments are. No other solid has a surface of its own, so the model can miss the growth of an oxide that ends a real window. The cycles ended sooner only where they repeated exactly, or were very slow to integrate. Any others are marked as still changing if their deposit varied by over 5% plus 0.005 atoms a nm² in the last 30, unless they swing. A swing's mean can depend on the time steps. The metal and each calculated compound of the film's two elements can grow, with no barrier to nucleation or to mixing, though a bare metal atom reaches a compound only through its pure solid, and one atomic layer of the earlier film can react in each cycle, or in the whole of a reactant's run by itself. Many windows rest on that depth. Bare foreign adatoms that are under 1e-20 a site name no solid, unless the face also holds islands of them, or bare carbon chains.", "crowding": "A fragment's binding weakens as in DFT's layers of it, or of one with the same two or more atoms other than H, and steeply beyond the densest, which a small cell can make too sharp for a large ligand. Any other, and NH3, is raised by the layer's spreading pressure times its van der Waals footprint, and if it's volatile by at most its binding. Any attraction in DFT's layers is left out, unless single atoms gather into islands. A gas with a calculated vapour pressure counts as volatile above 1e-4 Pa, a sharp switch that can itself start or stop the growth. Only this cycle's own layers lend their curves, so another cycle on this face may crowd the same fragment differently. A molecule that may lie on top of the layer takes almost no room, so one that evaporates slowly can pile up past a layer. A metal complex's saddle is raised as its reactants are, and any other by the mean of its two sides. There are no hydrogen bonds between unlike species, so NH3 and H2O are hindered too much. In 5678 of our rev-vdW-DF2 calculations of a fragment or a saddle in a layer of another, made after this rule was chosen, the mean rise was 0.52 eV, and 0.80 eV by this rule, whose mean error was 0.50 eV (77% of the rises' mean size). 40% of those layers were of O, CO, Cl or F, and 75% on pure metals. A full layer can jam, since a step's products need their whole size in it, which can give a false lack of growth. Growth can be very sensitive to those sizes: making one residue 7% smaller cut one cycle's a hundredfold, and giving fragments that differ only in H their own sizes, in place of one, moved some onsets by over 200 K, in several functionals alike. The model also assumes that H crowds only H, that bare metal atoms crowd only each other, that a co-reactant's own O, N, halogen, Si, B, Al or Zn species crowd only each other (but for O beside a halide or oxide precursor), and that all the rest crowd each other. In DFT's layers those groups do crowd each other. The assumption stands in for a real layer's defects and for reactions on top of it, so the groups' amounts can add up to more than a real face holds. One further run has a single group. Where a layer was calculated in two cells, and its lone fragment binds more strongly in the wider one than in the narrower, that gain is left out, as is any smaller repulsion."}, "checks_against_measurements": ["This model missed our pass mark against published processes (70% of each outcome right, and temperatures within 50 K, better than guessing their median and 75% in order). So did an earlier version, whose cases guided its changes. It ran at its own doses, on flat faces, and is fitted to no case, but wasn't built blind to any. Growth counted, self-limited or not, at any temperature that the paper tried, unless one foreign solid stayed favoured. The figures are rev-vdW-DF2's. Its new cases are too few for a pass. Of 6 processes that grew the metal, it grew it in 3, but all of those are just old cases with one more dose. In 6 that grew an oxide or a nitride, it grew no metal, but nothing else either. For 7 precursors, its temperatures of decomposition were a mean 219 K from the published ones (42% of the absolute temperature; +162 K with its sign), or 120 K (23%; +40 K) if their carbon can become graphite, against 85 K for guessing their median. Many of the published ones are only upper bounds, and one is disputed. On the old cases, which are no test of the changes, it grew the metal in 19 of the 24 that did (RPBE in 4, and rev-vdW-DF2 in 2 if every adsorbate crowds every other), and wrongly in 3 of the 11 that didn't. It was off by 78 K (16%; +58 K) in 18 lowest reported temperatures of growth, against 47 K for guessing, and by 267 K (50%; +255 K) in 8 of decomposition, or 126 K (24%; +37 K) with graphite, against 86 K. Temperatures outside 50 to 650 °C count as those ends, and without graphite 9 of the 15 precursors didn't decompose below 650 °C. Most of the processes that grew the metal burn the ligands of Ru, Rh or Ir, and none confirms the model's growth from a chloride, or of a silicide or an aluminide.", "The model also missed our pass mark on published processes for Co, Cu, Ni, Pt, W and four nitrides, with no silicide or aluminide among them. They were listed beforehand, but the model was then changed after runs on closely related cycles, and a few weren't calculated. In rev-vdW-DF2 it grew the metal in 13 of 15 that did (7 if every adsorbate crowds every other, and 4 in RPBE), though two of those were only a Cu precursor's own decomposition. The count stayed at 13 until more of nitrogen's steps were added, which made it 14, but that came after these results had been seen, so the gain is no test. It grew the metal in just 2 of 12 more that had been set aside as poorer tests. It grew a conducting nitride in 2 of 10 that did, and only from 450 °C. Of 28 that gave an oxide, another nitride or nothing, it wrongly grew the conductor in 11 (4 with that crowding), and nothing in 14. With O₂ or O₃ as the only co-reactant, all 12 processes of Co, Cu, Ni and W really gave oxides, but it gave the metal in 7. It was off by a mean 122 K (23% of the absolute temperature; +89 K with its sign) in 11 lowest reported temperatures of growth, most of all on the nitrides, against 79 K for guessing their median. In 11 temperatures of decomposition, many only bounds and none on Cu or Ni, it was off by 264 K (51%; +264 K), or 135 K (26%; +84 K) with graphite, against 66 K. Those figures count as 650 °C the 2 that didn't grow below that, and the 7 that didn't decompose (1 with graphite).", "Against the tabulated enthalpies of 26 whole reactions of 12 precursors (halides, carbonyls and RuO₄), for each molecule of precursor, the mean absolute error was 1.57 eV (47% of the mean size) in rev-vdW-DF2, 1.59 (47%) in r²SCAN+rVV10, 1.94 (57%) in optB88-vdW and 1.76 (52%) in RPBE. Every one was too far uphill in every method, so the methods' spread doesn't show this error. VASP repeated three of them in all but RPBE, and was a further 0.05 to 0.36 eV uphill (2% to 13% of the error). In rev-vdW-DF2, 93 differences between them of over 0.3 eV (5.1 on average) were 15% off, and 95% had the right sign. So rev-vdW-DF2 missed our pass mark (0.5 eV and 15%). For 3 that burn two precursors' ligands, the mean absolute error was 5.53 eV (8.9% of the mean size) in rev-vdW-DF2, 4.46 (7.1%) in r²SCAN+rVV10, 5.67 (9.1%) in optB88-vdW and 4.88 (7.8%) in RPBE. So rev-vdW-DF2 missed our pass mark (the same).", "Against 15 barriers of small molecules on Ru, Rh, Ir and NiAl, derived from measurements (three are those of functionals that match molecular beams, one of them RPBE), the mean absolute error was 0.41 eV (46% of the mean size) in rev-vdW-DF2, 0.50 (55%) in r²SCAN+rVV10, 0.35 (39%) in optB88-vdW and 0.16 (18%) in RPBE. On average rev-vdW-DF2 put the 7 from the gas 0.56 eV (77%) too low, the 5 splittings on the surface 0.29 eV (31%) too low and the 3 recombinations 0.28 eV (22%) too high. In rev-vdW-DF2, 29 differences between them of over 0.2 eV (0.87 on average) were 58% off, and 86% had the right sign. So rev-vdW-DF2 missed our pass mark (0.2 eV and 25%, with differences under 50% off and 85% right in sign). RPBE met it. Trends between faces are barely tested. No measured case had a halogen, a precursor or a large ligand, or was on Mo or a silicide.", "Against 9 binding energies of H, O and small molecules on Ru, Rh and Ir, derived from measurements, the mean absolute error was 0.33 eV (29% of the mean size) in rev-vdW-DF2, 0.49 (43%) in r²SCAN+rVV10, 0.33 (29%) in optB88-vdW and 0.29 (25%) in RPBE. In rev-vdW-DF2, all of them were too strong. RPBE's error is mostly that of NH₃ and two alkanes, which it binds too weakly or not at all. In rev-vdW-DF2, 7 differences between them of over 0.2 eV (0.61 on average) were 25% off, and 100% had the right sign. So rev-vdW-DF2 missed our pass mark (0.2 eV and 25%, with differences under 50% off and 85% right in sign). Trends between faces are barely tested. No measured case had a halogen, a precursor or a large ligand, or was on Mo or a compound."], "this_network": {"fragments": 83, "steps": {"with a saddle": 104, "with no saddle on their lowest proposed path": 8, "with an estimated top": 7, "dropped, since a fragment of theirs falls apart by itself": 1}, "layers": 13}, "how_steps_are_given": "Each functional's list is the reaction energy and the barrier (electronic, in eV), and log10 of the rate constant per second at 200, 300 and 400 °C. All are for the bare face, and count from reactants that lie apart, so crowding changes them. A rate is the constant times each reactant's coverage, and a landing's is for one site at its dose's pressure. The bonds and the prefactor are rev-vdW-DF2's, and the prefactor goes with the electronic barrier at 300 °C. The lists of fastest steps rank only scissions, chosen transfers and desorption, and not additions or most other reverse steps, which may be faster.", "cycle": {"simulation": "rev-vdW-DF2's at 400 °C", "outcome": "the cycles deposit an excess of the co-reactant's metal, with solid Al4C3 favoured; the co-reactant by itself, from the clean face, goes on depositing its own metal", "route": "A closed route for one unit of film, which doesn't run at any useful rate. It's pieced together from the commonest steps in any of that simulation's cycles, with a preference for taking up a co-reactant and for ordinary by-products.", "net": {"reaction": "7 Al(CH3CH(CH2)CH3)3(g) + ZrCp2Cl2(g) → ZrAl3(s) + 2 AlCp(g) + 2 AlCl(g) + 21/2 CH3CH(CH3)CH3(g) + 21/2 CH3C(CH2)CH3(g)", "electronic energy, and free energy at 200, 300 and 400 °C with each gas at 1 bar, in eV": {"rev-vdW-DF2": [5.54, -7.52, -10.06, -12.57], "r²SCAN+rVV10": [7.35, -5.71, -8.26, -10.76], "optB88-vdW": [6.52, -6.53, -9.08, -11.59], "RPBE": [0.84, -12.22, -14.77, -17.27]}, "agreement": "The functionals agree on the sign at 300 °C, where they differ by up to 6.51 eV, or 62% of its mean size."}, "doses": [{"dose": "ZrCp2Cl2", "sum": "ZrCp2Cl2(g) + 7 Al* → ZrAl3(s) + 2 AlCp(g) + 2 AlCl(g)", "steps": [{"step": "ZrCp2Cl2(g) → ZrCp2Cl2*", "rev-vdW-DF2": [-0.99, 0.0, 3.7, 3.6, 3.6], "r²SCAN+rVV10": [-1.04, 0.0, 3.7, 3.6, 3.6], "optB88-vdW": [-1.1, 0.0, 3.7, 3.6, 3.6], "RPBE": [-0.01, 0.0, -1.2, -1.0, -0.8]}, {"step": "ZrCp2Cl2* → ZrCp2Cl* + Cl*", "rev-vdW-DF2": [-0.54, 7.6, 8.3, 8.9], "r²SCAN+rVV10": [-0.48, 0.43, 7.2, 8.0, 8.6], "optB88-vdW": [-0.5, 0.43, 7.3, 8.1, 8.6], "RPBE": [-0.3, 0.84, 2.8, 4.4, 5.5], "bonds_at_the_saddle": "Zr–Cl 3.39 Å", "log10_prefactor": 11.8}, {"step": "ZrCp2Cl* → ZrCpCl* + (Cp)*", "rev-vdW-DF2": [-0.26, 5.6, 6.9, 7.9], "r²SCAN+rVV10": [-0.31, 5.6, 6.9, 7.9], "optB88-vdW": [-0.16, 0.85, 4.6, 6.1, 7.2], "RPBE": [-0.22, 0.99, 3.1, 4.9, 6.1], "bonds_at_the_saddle": "Zr–C 3.18 Å", "log10_prefactor": 13.6}, {"step": "ZrCpCl* → ZrCl* + (Cp)*", "note": "Its top is the highest of several saddles.", "rev-vdW-DF2": [1.12, 1.74, -4.5, -1.3, 0.9], "r²SCAN+rVV10": [1.22, 1.88, -6.0, -2.5, -0.1], "optB88-vdW": [1.08, 1.68, -3.8, -0.8, 1.4], "RPBE": [0.94, 1.55, -2.5, 0.3, 2.3], "bonds_at_the_saddle": "Zr–C 4.04 Å", "log10_prefactor": 14.0}, {"step": "Al* + (Cp)* → Al(Cp)*", "times": "2", "rev-vdW-DF2": [0.04, 0.65, 5.8, 7.0, 7.8], "r²SCAN+rVV10": [-0.01, 0.72, 5.1, 6.4, 7.3], "optB88-vdW": [0.07, 0.67, 5.6, 6.8, 7.7], "RPBE": [-0.08, 0.67, 5.6, 6.8, 7.7], "bonds_at_the_saddle": "Al–C 2.47 Å", "log10_prefactor": 12.7}, {"step": "Al(Cp)* → AlCp(g)", "times": "2", "rev-vdW-DF2": [1.79, 1.79, -2.1, 1.0, 3.2], "r²SCAN+rVV10": [2.12, 2.12, -5.6, -1.9, 0.7], "optB88-vdW": [1.7, 1.7, -1.2, 1.8, 3.8], "RPBE": [1.19, 1.19, 4.3, 6.3, 7.7], "log10_prefactor": 16.7}, {"step": "ZrCl* → Zr* + Cl*", "rev-vdW-DF2": [0.76, 1.24, -0.8, 1.5, 3.1], "r²SCAN+rVV10": [0.78, 1.34, -1.9, 0.6, 2.3], "optB88-vdW": [0.79, 1.25, -0.9, 1.4, 3.0], "RPBE": [0.86, 1.34, -1.9, 0.6, 2.4], "bonds_at_the_saddle": "Zr–Cl 3.53 Å", "log10_prefactor": 12.4}, {"step": "Al* + Cl* → AlCl*", "times": "2", "rev-vdW-DF2": [0.34, 0.62, 6.2, 7.3, 8.1], "r²SCAN+rVV10": [0.29, 0.7, 5.2, 6.5, 7.5], "optB88-vdW": [0.33, 0.59, 6.4, 7.5, 8.3], "RPBE": [0.24, 0.61, 6.2, 7.4, 8.2], "bonds_at_the_saddle": "Al–Cl 2.81 Å", "log10_prefactor": 12.7}, {"step": "AlCl* → AlCl(g)", "times": "2", "rev-vdW-DF2": [1.86, 1.86, -3.5, -0.2, 2.0], "r²SCAN+rVV10": [2.34, 2.34, -8.6, -4.4, -1.5], "optB88-vdW": [1.77, 1.77, -2.5, 0.6, 2.8], "RPBE": [1.62, 1.62, -0.9, 1.9, 3.9], "log10_prefactor": 16.1}, {"step": "Zr* → Zr(s)", "reaction_energy_eV": {"rev-vdW-DF2": -0.55, "r²SCAN+rVV10": -0.43, "optB88-vdW": -0.56, "RPBE": -0.34}}, {"step": "1/3 Zr(s) + Al* → 1/3 ZrAl3(s)", "times": "3", "reaction_energy_eV": {"rev-vdW-DF2": -0.68, "r²SCAN+rVV10": -0.76, "optB88-vdW": -0.66, "RPBE": -0.64}}]}, {"dose": "Al(CH3CH(CH2)CH3)3", "sum": "7 Al(CH3CH(CH2)CH3)3(g) → 7 Al* + 21/2 CH3CH(CH3)CH3(g) + 21/2 CH3C(CH2)CH3(g)", "steps": [{"step": "Al(CH3CH(CH2)CH3)3(g) → Al(CH3CH(CH2)CH3)* + 2 CH3CH(CH2)CH3*", "times": "7", "note": "No minimum was found for Al(CH3CH(CH2)CH3)3*, whose pieces stand for it.", "rev-vdW-DF2": [-1.81, 0.0, 4.8, 4.7, 4.7], "r²SCAN+rVV10": [-1.8, 0.0, 4.8, 4.7, 4.7], "optB88-vdW": [-1.82, 0.0, 4.8, 4.7, 4.7], "RPBE": [-0.52, 0.0, 4.8, 4.7, 4.2]}, {"step": "Al(CH3CH(CH2)CH3)* → Al* + CH3CH(CH2)CH3*", "times": "7", "rev-vdW-DF2": [0.05, 0.84, 3.9, 5.4, 6.5], "r²SCAN+rVV10": [0.07, 0.84, 3.9, 5.4, 6.5], "optB88-vdW": [0.05, 0.87, 3.5, 5.1, 6.2], "RPBE": [0.09, 0.85, 3.8, 5.3, 6.4], "bonds_at_the_saddle": "Al–C 2.17 Å", "log10_prefactor": 12.8}, {"step": "CH3CH(CH2)CH3* → CH3C(CH2)CH3* + H*", "times": "21/2", "rev-vdW-DF2": [0.12, 0.92, 4.3, 5.8, 6.8], "r²SCAN+rVV10": [0.18, 0.95, 4.0, 5.5, 6.6], "optB88-vdW": [0.1, 0.98, 3.6, 5.2, 6.3], "RPBE": [0.35, 1.18, 1.6, 3.5, 4.9], "bonds_at_the_saddle": "C–H 1.64 Å", "log10_prefactor": 13.8}, {"step": "CH3CH(CH2)CH3* + H* → CH3CH(CH3)CH3*", "times": "21/2", "rev-vdW-DF2": [-0.19, 1.22, -0.1, 2.2, 3.9], "r²SCAN+rVV10": [-0.19, 1.24, -0.3, 2.0, 3.7], "optB88-vdW": [-0.19, 1.27, -0.7, 1.7, 3.4], "RPBE": [-0.38, 1.18, 0.4, 2.6, 4.2], "bonds_at_the_saddle": "C–H 1.61 Å", "log10_prefactor": 12.9}, {"step": "CH3CH(CH3)CH3* → CH3CH(CH3)CH3(g)", "times": "21/2", "rev-vdW-DF2": [0.36, 0.36, 11.7, 12.2, 12.5], "r²SCAN+rVV10": [0.34, 0.34, 11.9, 12.3, 12.6], "optB88-vdW": [0.43, 0.43, 10.9, 11.5, 11.9], "RPBE": [-0.14, 0.0, 13.0, 13.1, 13.1], "log10_prefactor": 15.3}, {"step": "CH3C(CH2)CH3* → CH3C(CH2)CH3(g)", "times": "21/2", "rev-vdW-DF2": [0.89, 0.89, 8.5, 10.0, 11.1], "r²SCAN+rVV10": [0.87, 0.87, 8.6, 10.1, 11.2], "optB88-vdW": [0.96, 0.96, 7.7, 9.4, 10.6], "RPBE": [0.07, 0.07, 13.0, 13.1, 13.1], "log10_prefactor": 17.8}]}]}, "competing_reactions": {"fastest_steps_of_each_reactant_and_ligand": {"ZrCp2Cl2*": [{"step": "ZrCp2Cl2* → ZrCp2Cl2(g)", "rev-vdW-DF2": [0.99, 0.99, 7.5, 9.1, 10.3], "r²SCAN+rVV10": [1.04, 1.04, 6.9, 8.7, 9.9], "optB88-vdW": [1.1, 1.1, 6.3, 8.2, 9.5], "RPBE": [0.01, 0.01, 13.0, 13.1, 13.1], "log10_prefactor": 17.8}, {"step": "ZrCp2Cl2* → ZrCp2Cl* + Cl*", "values": "as above"}, {"step": "ZrCp2Cl2* → Zr(cyclo[CCHCHCHCH])CpCl2* + H*", "rev-vdW-DF2": [-0.28, 0.83, 5.4, 6.6, 7.5], "r²SCAN+rVV10": [-0.26, 0.89, 4.8, 6.1, 7.1], "optB88-vdW": [-0.25, 0.88, 4.8, 6.1, 7.1], "RPBE": [0.44, 1.16, 1.9, 3.7, 5.0], "bonds_at_the_saddle": "C–H 1.37 Å", "log10_prefactor": 13.9}], "(Cp)*": [{"step": "(Cp)* → cyclo[CCHCHCHCH]* + H*", "rev-vdW-DF2": [0.28, 1.22, 1.5, 3.5, 4.9], "r²SCAN+rVV10": [0.3, 1.29, 0.8, 2.9, 4.4], "optB88-vdW": [0.25, 1.32, 0.5, 2.7, 4.2], "RPBE": [0.3, 1.41, -0.5, 1.8, 3.4], "bonds_at_the_saddle": "C–H 1.67 Å", "log10_prefactor": 14.2}], "CH3CH(CH2)CH3*": [{"step": "CH3CH(CH2)CH3* → CH3C(CH2)CH3* + H*", "values": "as above"}]}, "the_precursor_alone": {"about": "One dose and purge of the precursor on the clean face at 400 °C, in rev-vdW-DF2's simulation.", "gases_given_off_less_taken_up_per_nm2": {"H2(g)": 2.9, "ZrCp2Cl2(g)": -1.2, "ZrCl4(g)": 0.48, "AlCl(g)": 0.31, "AlCl3(g)": 0.083, "AlCp(g)": 0.035, "C2H2(g)": 0.018}, "left_on_each_nm2": {"C*": 0.94, "cyclo[CCCHCHCH]*": 0.69, "CCHCHCC*": 0.6, "C2*": 0.56, "Zr(cyclo[CCHCHCHCH])*": 0.43, "Zr(Cp)*": 0.29}, "one_of_its_routes": "ZrCp2Cl2(g) → 1/2 Zr(Cp)* + 1/2 ZrCl4(g) + 3/2 cyclo[CCCHCHCH]* + 3/2 H2(g)", "steps": [{"step": "ZrCp2Cl2(g) → ZrCp2Cl2*", "values": "as above"}, {"step": "ZrCp2Cl2* → ZrCp2Cl* + Cl*", "values": "as above"}, {"step": "ZrCp2Cl* → ZrCpCl* + (Cp)*", "values": "as above"}, {"step": "ZrCpCl* → Zr(Cp)* + Cl*", "times": "1/2", "rev-vdW-DF2": [-0.09, 0.53, 7.4, 8.4, 9.1], "r²SCAN+rVV10": [-0.06, 0.61, 6.6, 7.7, 8.5], "optB88-vdW": [-0.09, 0.52, 7.5, 8.5, 9.2], "RPBE": [-0.23, 0.46, 8.2, 9.0, 9.6], "bonds_at_the_saddle": "Zr–Cl 3.46 Å", "log10_prefactor": 13.0}, {"step": "ZrCpCl* → ZrCl* + (Cp)*", "times": "1/2", "values": "as above"}, {"step": "(Cp)* → cyclo[CCHCHCHCH]* + H*", "times": "3/2", "values": "as above"}, {"step": "cyclo[CCHCHCHCH]* → cyclo[CCCHCHCH]* + H*", "times": "3/2", "rev-vdW-DF2": [-0.02, 0.97, 3.9, 5.4, 6.5], "r²SCAN+rVV10": [-0.03, 0.94, 4.2, 5.6, 6.7], "optB88-vdW": [0.04, 1.06, 2.9, 4.6, 5.8], "RPBE": [0.32, 1.26, 0.8, 2.8, 4.3], "bonds_at_the_saddle": "C–H 1.59 Å", "log10_prefactor": 14.0}, {"step": "ZrCl* + Cl* → ZrCl2*", "times": "1/2", "rev-vdW-DF2": [-0.1, 0.6, 6.4, 7.6, 8.3], "r²SCAN+rVV10": [-0.11, 0.66, 5.8, 7.0, 7.9], "optB88-vdW": [-0.1, 0.59, 6.5, 7.6, 8.4], "RPBE": [0.0, 0.65, 6.0, 7.2, 8.0], "bonds_at_the_saddle": "Zr–Cl 3.36 Å", "log10_prefactor": 12.8}, {"step": "ZrCl2* + Cl* → ZrCl3*", "times": "1/2", "rev-vdW-DF2": [0.16, 0.55, 6.2, 7.3, 8.0], "r²SCAN+rVV10": [0.21, 0.63, 5.4, 6.6, 7.4], "optB88-vdW": [0.16, 0.54, 6.3, 7.4, 8.1], "RPBE": [0.35, 0.72, 4.5, 5.9, 6.8], "bonds_at_the_saddle": "Zr–Cl 3.37 Å", "log10_prefactor": 12.2}, {"step": "ZrCl3* + Cl* → ZrCl4*", "times": "1/2", "rev-vdW-DF2": [-0.47, 0.5, 7.4, 8.4, 9.0], "r²SCAN+rVV10": [-0.55, 0.57, 6.6, 7.7, 8.5], "optB88-vdW": [-0.49, 0.46, 7.9, 8.7, 9.3], "RPBE": [-0.35, 0.46, 7.9, 8.7, 9.3], "bonds_at_the_saddle": "Zr–Cl 5.70 Å", "log10_prefactor": 12.8}, {"step": "ZrCl4* → ZrCl4(g)", "times": "1/2", "rev-vdW-DF2": [2.44, 2.44, -7.7, -3.3, -0.3], "r²SCAN+rVV10": [2.6, 2.6, -9.4, -4.8, -1.6], "optB88-vdW": [2.44, 2.44, -7.7, -3.3, -0.3], "RPBE": [1.11, 1.11, 6.5, 8.4, 9.7], "log10_prefactor": 18.1}, {"step": "2 H* → H2*", "times": "3/2", "note": "Its top is the highest of several saddles.", "rev-vdW-DF2": [0.5, 1.0, 2.9, 4.7, 6.0], "r²SCAN+rVV10": [0.6, 1.1, 1.8, 3.8, 5.2], "optB88-vdW": [0.48, 1.07, 2.1, 4.1, 5.5], "RPBE": [0.38, 1.03, 2.6, 4.5, 5.8], "bonds_at_the_saddle": "H–H 1.08 Å", "log10_prefactor": 13.5}, {"step": "H2* → H2(g)", "times": "3/2", "rev-vdW-DF2": [0.06, 0.06, 11.4, 11.4, 11.3], "r²SCAN+rVV10": [0.05, 0.05, 11.5, 11.4, 11.4], "optB88-vdW": [0.07, 0.07, 11.3, 11.3, 11.2], "RPBE": [-0.01, 0.0, 12.1, 11.9, 11.8], "log10_prefactor": 11.9}]}, "by_thermodynamics": {"about": "Each reactant's most favourable overall reaction by itself or with the film, whatever its rate, among the calculated solids and this network's gases, by rev-vdW-DF2's free energy at 300 °C.", "ZrCp2Cl2": {"reaction": "38/13 ZrAl3(s) + ZrCp2Cl2(g) → 2.026 Al4C3(s) + 2/3 AlCl3(s) + 51/13 ZrC(s) + 5 H2(g)", "electronic energy, and free energy at 200, 300 and 400 °C with each gas at 1 bar, in eV": {"rev-vdW-DF2": [-3.71, -6.66, -7.0, -7.36], "r²SCAN+rVV10": [-4.16, -7.1, -7.44, -7.8], "optB88-vdW": [-5.11, -8.06, -8.4, -8.76], "RPBE": [0.45, -2.49, -2.83, -3.19]}, "agreement": "The functionals agree on the sign at 300 °C, where they differ by up to 5.57 eV, or 87% of its mean size."}, "Al(CH3CH(CH2)CH3)3": {"reaction": "45/13 ZrAl3(s) + Al(CH3CH(CH2)CH3)3(g) → 37/13 Al4C3(s) + 45/13 ZrC(s) + 27/2 H2(g)", "electronic energy, and free energy at 200, 300 and 400 °C with each gas at 1 bar, in eV": {"rev-vdW-DF2": [0.77, -8.76, -10.1, -11.49], "r²SCAN+rVV10": [0.85, -8.68, -10.02, -11.41], "optB88-vdW": [-0.81, -10.34, -11.68, -13.07], "RPBE": [4.98, -4.55, -5.89, -7.28]}, "agreement": "The functionals agree on the sign at 300 °C, where they differ by up to 5.79 eV, or 61% of its mean size."}}, "decomposition_in_the_gas": {"method": "Single points in Gaussian bases in our DFT code, on PBE0-D3(BJ) structures, for the single steps that a search with the learned potential OrbMol-v2 found likeliest. Saddles have transition-state theory's rates, and bonds that break without one a ceiling, from rejoining at every collision. The rates are for 10 Pa of the vapour in 100 Pa of N2, and are forward ones alone, so less is lost where the products rejoin. Surfaces, chains and routes of several steps aren't counted, and can be far faster. Against 5 measured rates of silanes' and aluminium alkyls' eliminations at high pressure, the rates were off by a mean factor of 18.1 in ωB97M-V, 19.8 in PBE0-D3(BJ) and 86.0 in r²SCAN-D4. As free-energy barriers, in ωB97M-V, 8 differences between them of over 0.2 eV (0.68 on average) were 29% off, and 100% had the right sign. So ωB97M-V missed our pass mark (tenfold, with differences under 50% off and 85% right in sign). No transition metal's rate was checked, nor the slowing at low pressure. These rates aren't in the simulation.", "ZrCp2Cl2": {"fastest_at_400_°C": "ZrCp2Cl2 → ZrCpCl2 + Cp", "log10 of a ceiling on the calculated channels' forward rate per second at 200, 300 and 400 °C": {"ωB97M-V": [-19.7, -12.6, -7.7], "PBE0-D3(BJ)": [-18.7, -11.8, -7.0], "r²SCAN-D4": [-17.4, -10.7, -6.1], "ωB97M(2)": [-21.2, -13.9, -8.8]}}, "Al(CH3CH(CH2)CH3)3": {"fastest_at_400_°C": "Al(CH3CH(CH2)CH3)3 → AlH(CH3CH(CH2)CH3)2 + CH3C(CH2)CH3", "doubts": ["Some of these results are doubtful; see the notes after them."], "log10 of the calculated channels' forward rate per second at 200, 300 and 400 °C": {"ωB97M-V": [1.4, 3.6, 5.1], "PBE0-D3(BJ)": [2.2, 4.3, 5.7], "r²SCAN-D4": [3.6, 5.4, 6.4], "ωB97M(2)": [1.1, 3.3, 4.9], "CCSD(T)": [1.1, 3.3, 4.9]}, "notes_on_the_results": {"doubts": ["This molecule is one of the check's. At 140 °C and high pressure, ωB97M-V's rate for single molecules is 280 times too fast."]}}}}, "simulated_growth": {"about": "Simulated every 25 °C. Growth is the metal's atoms a nm² in the last cycle, and counts from 0.15. It's unlimited, as in chemical vapour deposition, if it's over 30 or if a dose of the precursor by itself still deposits over a quarter as much after 200 to 1,900 s of it, on the shared steps, which lack any traps or routes that this cycle's add. That deposit may then still be changing, by tenfold or more. What one reactant deposits otherwise is named at about that share, and etching is a net loss of the metal. Such rates assume an endless supply of gas. Self-limited growth needn't be saturated, since the cycle may clear the residues that stop a reactant by itself. A window is where growth is self-limited, the metal's share of the deposit is within 9 at.% of the film's, the precursor doesn't go on depositing with its residues, and no foreign solid is named. One is named only if it's favoured at the end of every dose (in unlimited growth, of the precursor's), among the elements and the incomplete set of compounds, nearly all binary, that were calculated. The face also has to hold over one atom a nm² of each of its foreign elements, even if only in whole ligands, so a solid may be favoured within a window too. Of several, the one that gains most for each of its atoms is named, though another may be more stable. All four functionals put every checked deposition from a halide, a carbonyl or RuO4 too far uphill, by about half of its enthalpy's mean size, so a lack of growth, or etching, may be false even where they agree.", "doubt": "The precursor's carbon has no sink in the model's main runs, so any that stays shuts the face, and limits the growth by assumption. A lack of deposition by the precursor alone, or a window's upper end, is therefore no sign that it's stable. In the other limit, if its carbon can also become graphite with no barrier, which may be too easy, the precursor alone first goes on depositing at 375 °C in rev-vdW-DF2. Only bare C atoms and chains become graphite, so any other fragments can jam the face, and delay that by over 100 K.", "rev-vdW-DF2": {"outcomes": {"50 °C": "no growth of ZrAl3; the co-reactant by itself, from the clean face, goes on depositing its own metal", "75 °C": "the cycles deposit an excess of the co-reactant's metal; the co-reactant by itself, from the clean face, goes on depositing its own metal", "100 to 450 °C": "the cycles deposit an excess of the co-reactant's metal, with solid Al4C3 favoured; the co-reactant by itself, from the clean face, goes on depositing its own metal", "475 to 550 °C": "the cycles deposit an excess of the co-reactant's metal, off the film's composition, with solid Al4C3 favoured; the co-reactant by itself, from the clean face, goes on depositing its own metal", "575 to 650 °C": "the cycles deposit an excess of the co-reactant's metal, off the film's composition; the co-reactant by itself, from the clean face, goes on depositing its own metal"}, "°C": [100, 150, 200, 250, 300, 350, 400], "Zr in a cycle": [0, 0, 0, 0, 0, 0, 0], "Al in a cycle": [12, 180, 930, 3800, 13000, 29000, 200000], "Zr from the precursor alone, with no sink for its carbon": [0, 0, 0, 0, 0, 0, 0], "Zr from the precursor alone, if its residues can form solids, and its carbon graphite, with no barrier": [0, 0, 0, 0, 0, 0.055, 0.4], "atoms from Al(CH3CH(CH2)CH3)3 alone, in one dose after a long exposure of the clean face": [280, 6300, 72000, 530000, 2800000, 7500000, 7200000], "still_changing_in_the_last_cycle": "175 to 400 °C", "C left in broken ligands by its first dose": [1.2, 5.5, 6.1, 6.3, 7.2, 9.8, 11], "at_50_°C_where_the_cycles_give_no_growth": {"left_on_each_nm2": {"Al*": 9.1, "H*": 3.8, "Al(CH3CH(CH2)CH3)*": 3.1, "Zr(Cp)*": 2.7}}}, "r²SCAN+rVV10": {"outcomes": {"50 to 75 °C": "no growth of ZrAl3; the co-reactant by itself, from the clean face, goes on depositing its own metal", "100 to 125 °C": "the cycles deposit an excess of the co-reactant's metal; the co-reactant by itself, from the clean face, goes on depositing its own metal", "150 to 375 °C": "the cycles deposit an excess of the co-reactant's metal, with solid Al4C3 favoured; the co-reactant by itself, from the clean face, goes on depositing its own metal", "400 °C": "the cycles deposit an excess of the co-reactant's metal; the co-reactant by itself, from the clean face, goes on depositing its own metal", "425 to 500 °C": "the cycles deposit an excess of the co-reactant's metal, off the film's composition; the co-reactant by itself, from the clean face, goes on depositing its own metal", "525 to 625 °C": "the cycles deposit an excess of the co-reactant's metal, off the film's composition, with solid Al4C3 favoured; the co-reactant by itself, from the clean face, goes on depositing its own metal", "650 °C": "the cycles deposit an excess of the co-reactant's metal, off the film's composition; the co-reactant by itself, from the clean face, goes on depositing its own metal"}, "°C": [100, 150, 200, 250, 300, 350, 400], "Zr in a cycle": [0, 0, 0, 0, 0, 0, 0.059], "Al in a cycle": [1.2, 24, 150, 740, 2800, 9500, 1000000], "Zr from the precursor alone, with no sink for its carbon": [0, 0, 0, 0, 0, 0, 0.0058], "Zr from the precursor alone, if its residues can form solids, and its carbon graphite, with no barrier": [0, 0, 0, 0, 0, 0, 0.072], "atoms from Al(CH3CH(CH2)CH3)3 alone, in one dose after a long exposure of the clean face": [55, 1500, 21000, 180000, 1100000, 4700000, 7200000], "still_changing_in_the_last_cycle": "175 to 375 °C", "C left in broken ligands by its first dose": [0.13, 3.9, 5.9, 5.7, 5.8, 6.6, 8.4], "at_75_°C_where_the_cycles_give_no_growth": {"left_on_each_nm2": {"H*": 4.0, "Al*": 3.8, "Al(CH3CH(CH2)CH3)*": 3.0, "Zr(Cp)*": 2.7}}}, "optB88-vdW": {"outcomes": {"50 to 75 °C": "no growth of ZrAl3; the co-reactant by itself, from the clean face, goes on depositing its own metal", "100 °C": "no growth of ZrAl3, with solid Al4C3 favoured; the co-reactant by itself, from the clean face, goes on depositing its own metal", "125 to 450 °C": "the cycles deposit an excess of the co-reactant's metal, with solid Al4C3 favoured; the co-reactant by itself, from the clean face, goes on depositing its own metal", "475 to 550 °C": "the cycles deposit an excess of the co-reactant's metal, off the film's composition, with solid Al4C3 favoured; the co-reactant by itself, from the clean face, goes on depositing its own metal", "575 to 600 °C": "the cycles deposit an excess of the co-reactant's metal, off the film's composition; the co-reactant by itself, from the clean face, goes on depositing its own metal", "625 to 650 °C": "the cycles deposit an excess of the co-reactant's metal, off the film's composition; a dose converts or removes nearly all of the main solid within reach, so the amounts may depend on that assumed depth; the co-reactant by itself, from the clean face, goes on depositing its own metal"}, "°C": [100, 150, 200, 250, 300, 350, 400], "Zr in a cycle": [0, 0, 0, 0, 0, 0, 0.005], "Al in a cycle": [0.68, 13, 84, 420, 1400, 4400, 44000], "Zr from the precursor alone, with no sink for its carbon": [0, 0, 0, 0, 0, 0.0059, 0], "Zr from the precursor alone, if its residues can form solids, and its carbon graphite, with no barrier": [0, 0, 0, 0, 0, 0.03, 0.0065], "atoms from Al(CH3CH(CH2)CH3)3 alone, in one dose after a long exposure of the clean face": [42, 1100, 15000, 120000, 720000, 3200000, 7200000], "still_changing_in_the_last_cycle": "75 and 200 to 375 °C", "C left in broken ligands by its first dose": [0.13, 2.6, 5.8, 6.4, 7.2, 9.2, 9.5], "at_100_°C_where_the_cycles_give_no_growth": {"left_on_each_nm2": {"Al*": 13, "Al(CH3CH(CH2)CH3)*": 3.1, "Zr(Cp)*": 2.7, "H*": 1.7}}}, "RPBE": {"outcomes": {"50 to 125 °C": "no growth of ZrAl3", "150 to 175 °C": "no growth of ZrAl3; the co-reactant by itself, from the clean face, goes on depositing its own metal", "200 to 650 °C": "the cycles deposit an excess of the co-reactant's metal; the co-reactant by itself, from the clean face, goes on depositing its own metal"}, "°C": [100, 150, 200, 250, 300, 350, 400], "Zr in a cycle": [0, 0, 0, 0, 0, 0, 0], "Al in a cycle": [0, 0.21, 2.8, 23, 140, 600, 2200], "Zr from the precursor alone, with no sink for its carbon": [0, 0, 0, 0, 0, 0, 0], "Zr from the precursor alone, if its residues can form solids, and its carbon graphite, with no barrier": [0, 0, 0, 0, 0, 0, 0], "atoms from Al(CH3CH(CH2)CH3)3 alone, in one dose after a long exposure of the clean face": [0, 0.21, 2.8, 23, 140, 600, 2200], "C left in broken ligands by its first dose": [0, 0, 0, 0, 0, 0, 0], "at_175_°C_where_the_cycles_give_no_growth": {"left_on_each_nm2": {"Al*": 12}}}, "rev-vdW-DF2, if every adsorbate crowds every other": {"50 to 100 °C": "no growth of ZrAl3; the co-reactant by itself, from the clean face, goes on depositing its own metal", "125 to 400 °C": "the cycles deposit an excess of the co-reactant's metal, with solid Al4C3 favoured; the co-reactant by itself, from the clean face, goes on depositing its own metal", "425 to 475 °C": "the cycles deposit an excess of the co-reactant's metal; the co-reactant by itself, from the clean face, goes on depositing its own metal", "500 to 550 °C": "the cycles deposit an excess of the co-reactant's metal, off the film's composition; the co-reactant by itself, from the clean face, goes on depositing its own metal", "575 to 650 °C": "no growth of ZrAl3, with solid C favoured; the co-reactant by itself, from the clean face, goes on depositing its own metal"}, "rev-vdW-DF2, if a metal atom can join or leave the film with one halogen, as at a kink": {"50 °C": "no growth of ZrAl3; the co-reactant by itself, from the clean face, goes on depositing its own metal", "75 °C": "the cycles deposit an excess of the co-reactant's metal; the co-reactant by itself, from the clean face, goes on depositing its own metal", "100 to 450 °C": "the cycles deposit an excess of the co-reactant's metal, with solid Al4C3 favoured; the co-reactant by itself, from the clean face, goes on depositing its own metal", "475 to 550 °C": "the cycles deposit an excess of the co-reactant's metal, off the film's composition, with solid Al4C3 favoured; the co-reactant by itself, from the clean face, goes on depositing its own metal", "575 to 650 °C": "the cycles deposit an excess of the co-reactant's metal, off the film's composition; the co-reactant by itself, from the clean face, goes on depositing its own metal"}}, "one_simulated_cycle": {"about": "Cycle 100 of rev-vdW-DF2's simulation at 400 °C, on each nm². Only the largest amounts are given.", "doses": [{"dose": "ZrCp2Cl2", "gases_given_off_less_taken_up": {"H2(g)": 0.15, "AlCl(g)": 0.0084}, "left_after_its_purge": {"Al*": 10, "Zr(cyclo[CCHCHCHCH])*": 2.0, "Zr(Cp)*": 0.7, "CCC*": 0.093}, "change_in_solids": {"Al(s)": 0.043}}, {"dose": "Al(CH3CH(CH2)CH3)3", "gases_given_off_less_taken_up": {"CH3C(CH2)CH3(g)": 620000, "H2(g)": 310000, "Al(CH3CH(CH2)CH3)3(g)": -200000, "CH3CH(CH3)CH3(g)": 76, "CH3CCH(g)": 0.0069}, "left_after_its_purge": {"Al*": 10, "Zr(cyclo[CCHCHCHCH])*": 1.7, "Zr(Cp)*": 0.99, "CCC*": 0.089}, "change_in_solids": {"Al(s)": 200000}}]}, "simulated_window_up_to_400_°C": {"rev-vdW-DF2": "none", "r²SCAN+rVV10": "none", "optB88-vdW": "none", "RPBE": "none", "agreement": "No functional has one.", "rev-vdW-DF2, if every adsorbate crowds every other": "none", "rev-vdW-DF2, if a metal atom can join or leave the film with one halogen, as at a kink": "none"}}